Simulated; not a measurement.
{"formula": "RbAgThTe3", "space_group": "Cmcm", "property": "refractive index and optical absorption", "method": {"name": "r²SCAN+rVV10 by independent particles, moved to HSE06's gap, without excitons, local fields, phonons or spin–orbit coupling", "program": "dft", "known_error": "In our tests on 54 crystals with direct gaps over 1.2 eV, it missed the refractive index measured below the gap by 3% on average, while Abbe numbers were about a quarter too high, and absorption near the edge was often only half the measured."}, "notes": ["If p, d or f levels of Te form a band edge, spin–orbit coupling mixes them, which can brighten a weak or forbidden transition, though not one that parity forbids, and can shrink the spread between polarisations.", "The onsets share the error of HSE06's gap. In our tests on 80 compounds of Cu or Ag, HSE06 missed the measured gap by 0.35 eV on average, and was usually too narrow.", "Coordinates of k are in the reciprocal axes of the conventional cell.", "The remaining notes are on the crystal's structure and ground state.", "r²SCAN+rVV10 puts Cu's and Ag's filled d levels too high, so such a compound's gap is typically 0.6 to 1.1 eV too narrow, and can close.", "With spin–orbit coupling a gap in r²SCAN+rVV10 is usually too narrow, so it needn't be nearer the real one than the gap without."], "caution": "Some of these results are doubtful; see the notes after them.", "values": {"refractive_index_at_long_wavelengths": 2.69, "electronic_permittivity": 7.24, "refractive_index_at_589_nm": 3.11, "refractive_index_at_589_nm_by_polarisation": {"along a": 3.23, "along b": 2.88, "along c": 3.2}, "birefringence_at_long_wavelengths": 0.216, "birefringence_at_589_nm": 0.356, "abbe_number": null, "onset_of_direct_absorption_at_1_per_μm_eV": 2.16, "onset_above_band_gap_eV": 0.33, "onset_of_direct_absorption_at_10_per_μm_eV": 2.86, "direct_absorption_at_589_nm_per_μm": 0.89, "efficiency_of_an_ideal_solar_cell_0.5_μm_thick_by_direct_absorption_percent": 17.9}, "structure": {"cell": {"a": 4.532, "b": 15.817, "c": 11.704}, "sites": [["Rb", "4c", 0, 0.2491, 0.25], ["Ag", "4c", 0, 0.5356, 0.25], ["Th", "4a", 0, 0, 0], ["Te", "4c", 0, 0.9283, 0.25], ["Te", "8f", 0, 0.367, 0.5509]], "relaxed_in": "r²SCAN+rVV10", "starting_structure": "a calculated one from the Open Quantum Materials Database"}, "ground_state": {"method": "r²SCAN+rVV10", "program": "dft", "energy_above_hull_meV_per_atom": 0, "magnetic_order": "none"}, "notes_on_the_results": {"notes": ["Every transition is moved up by 0.26 eV, which makes the least direct gap 1.94 eV, as in HSE06. The band gap in HSE06 is 1.83 eV, and without phonons nothing is absorbed between the two.", "The transition across r²SCAN+rVV10's least direct gap, at the zone-boundary point k = (0, 1, 0), is weak: its Kane energy 2|p|²/m is 0.21 eV, as a mean over polarisations (0.64 along a, 0.00 along b and 0.00 along c). The first transition at that point whose mean Kane energy is 1 eV or more lies 0.88 eV higher.", "Some polarisation reaches 1 per μm at 1.97 eV, and at 2.44 eV all of them do, a spread of 0.47 eV. By axis, it is first reached at 1.97 eV along a, 2.25 eV along b and 2.44 eV along c.", "Up to 9 eV, the mean ε₂, smoothed by 0.1 eV, has peaks of 12 at 3.3 eV and 8.3 at 5.8 eV.", "Light of 589 nm lies above the direct gap, so the index there is the real part of a complex one, which we haven't tested and which can change fast with the wavelength. The mean index rises by 0.3893 from 656 to 486 nm, for an Abbe number of 5.4, which doesn't count, since the crystal absorbs at or near those wavelengths.", "Sunlight (AM1.5G) offers 18.8 mA/cm² above the band gap of 1.83 eV, of which a film 500 nm thick on a mirror, with no reflection at its front, absorbs 12.8 by direct transitions. With only the radiative loss of a perfect absorber with that gap, a film's efficiency would be 17.9%.", "Spin–orbit coupling, which is left out, narrows the least direct gap by 0.17 eV, and may move the onsets by as much. The absorption at 589 nm could then be much stronger."]}, "run_times": {"this_property": ["HSE06 single point with band energies (12 atoms, 24 k-points, bands at 4 k-points): 21 s on 16 vCPUs (AMD EPYC).", "r²SCAN+rVV10 single point with independent-particle optics (12 atoms, 48 k-points, 24-point k-mesh for the optics, 184 bands, k·p interpolation between the k-points): 4.6 min on 4 vCPUs (Intel Xeon).", "r²SCAN+rVV10 single point with independent-particle optics (12 atoms, 48 k-points, 1 k-point for the optics, 49 empty bands): 61 s on 4 vCPUs (Intel Xeon).", "Together these used 28 vCPU-minutes."]}}